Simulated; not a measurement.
{"formula": "GaAlTe3", "space_group": "Cc", "property": "surface energy and band edges", "of": {"face": "(0 2 1)", "terminations": ["Te, with Te at 0.88 Å and Ga at 1.06 Å beneath it as cut", "Te, with Ga at 0.64 Å beneath it as cut"]}, "method": {"name": "r²SCAN+rVV10 on a slab", "program": "dft"}, "notes": ["The cut breaks 3.0 Ga–Te (2.66 Å) and 1.5 Al–Te (2.66 Å) bonds per nm², for the two new faces together.", "The slab's two sides differ, so its energy and stress are their means, and any pair of numbers is in the order of the terminations.", "The slab is bare and stoichiometric. A learned potential (PET-OMat) chose its cut.", "The values leave out spin–orbit coupling.", "The remaining notes are on the crystal's structure and ground state.", "Without spin–orbit coupling, a narrow gap in r²SCAN+rVV10 of a compound of Sb, Te, Hg or Tl can be too wide as well as too narrow.", "With spin–orbit coupling a gap in r²SCAN+rVV10 is usually too narrow, so it needn't be nearer the real one than the gap without."], "caution": "Some of these results are doubtful; see the notes after them.", "values": {"mean_surface_energy_J_per_m2": null, "ionisation_energy_eV": null, "electron_affinity_eV": null}, "structure": {"cell": {"a": 7.243, "b": 12.686, "c": 7.218, "beta": 108.55}, "sites": [["Ga", "4a", 0, 0.2505, 0], ["Al", "4a", 0.0284, 0.0866, 0.5042], ["Te", "4a", 0.3623, 0.4225, 0.6183], ["Te", "4a", 0.3894, 0.2375, 0.1119], ["Te", "4a", 0.3994, 0.083, 0.6456]], "relaxed_in": "r²SCAN+rVV10", "starting_structure": "a calculated one, made by putting other elements into a structure from the Materials Project or the Crystallography Open Database and relaxing it with the learned potential PET-OMat", "slab": {"atoms": 50, "thickness_A": 23.3, "surface_cell": {"a": 7.24, "b": 9.42, "gamma": 98.1}}}, "ground_state": {"method": "r²SCAN+rVV10", "program": "dft", "energy_above_hull_meV_per_atom": 2, "magnetic_order": "none"}, "notes_on_the_results": {"notes": ["As cut, the slab has an electric field inside, from a polar cut or from charge that passes between its sides, and it wasn't relaxed. Another termination of this face needn't have one. Such a field tilts a slab's levels, and makes its energy depend on its thickness. So its figures are unreliable, and none is given as a value."], "on_the_method": {"known_error": "None applies, since it gives no value."}}, "run_times": {"this_property": ["The learned potential PET-OMat, first guess at the structure, which DFT may not use (10 atoms): 8 s on 4 vCPUs (Intel Xeon).", "The learned potential PET-OMat, screening and relaxations of candidate slabs, 4 runs (at most 128 atoms): from 76 s (1 face) to 3.8 min (14 faces) on 16 vCPUs, summing to 8.3 min.", "r²SCAN+rVV10 relaxation in a fixed cell (20 atoms, 9 k-points, cell with vacuum, 6 steps): 49 s on 4 vCPUs (AMD EPYC 9R45).", "r²SCAN+rVV10 single point, 2 runs: 10 s (10 atoms, 36 k-points) and 21 s (20 atoms, 9 k-points, cell with vacuum) on 4 vCPUs (AMD EPYC 9R45).", "r²SCAN+rVV10 single point (10 atoms, 704 k-points): 36 s on 16 vCPUs (AMD EPYC).", "r²SCAN+rVV10 relaxation in a fixed cell, 7 runs (cell with vacuum): from 40 s (30 atoms, 9 k-points, 6 steps) to 3.5 min (30 atoms, 25 k-points, 9 steps) on 16 vCPUs (Intel Xeon), summing to 15 min.", "r²SCAN+rVV10 single point, 25 runs: from 12 s (20 atoms, 24 k-points) to 12 min (100 atoms, 24 k-points, cell with vacuum) on 16 vCPUs (Intel Xeon), summing to 59 min.", "r²SCAN+rVV10 single point, 5 runs: from 20 s (10 atoms, 36 k-points) to 56 s (10 atoms, 96 k-points) on 4 vCPUs (Intel Xeon), summing to 2.5 min.", "r²SCAN+rVV10 single point with band energies (30 atoms, 16 k-points, bands at 20 k-points, cell with vacuum): 57 s on 16 vCPUs (Intel Xeon).", "r²SCAN+rVV10 single point with band energies, 2 runs (10 atoms, bands at 1 k-point): 7 s (3×3×3 k-mesh) and 28 s (60 k-points) on 4 vCPUs (Intel Xeon).", "HSE06 single point with band energies (10 atoms, 60 k-points, bands at 4 k-points): 54 s on 16 vCPUs (Intel Xeon).", "HSE06 single point, 3 runs (9 k-points, cell with vacuum): from 1.7 min (20 atoms) to 4.2 min (30 atoms) on 16 vCPUs (Intel Xeon), summing to 8.1 min.", "Together these used 25 vCPU-hours.", "These runs were for 7 cuts of its faces together."]}}